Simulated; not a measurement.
{"formula": "Co2IrSb6", "space_group": "P-31m", "property": "orbital make-up of the electronic states", "method": {"name": "r²SCAN, with Löwdin's projections of the states", "program": "our DFT code", "known_error": "In our tests on 61 crystals, our DFT code and VASP agreed within 0.05 eV on a centre and 1 point on a share nine times in ten, but another choice of orbitals often changes a share by 10 to 60% of itself, and typically moves a centre by 0.1 eV, or by 0.3 for an early metal's d and 0.7 for a metal's p."}, "notes": ["Our DFT code projects the states on free atoms' orbitals, made orthogonal by Löwdin's method, and our own script averages over energy, so counts and shares are approximate.", "A shell's centre is the mean energy of the middle 80% of its filled states, over all its element's atoms, and its marks are the means around their 10% and 90% points. Its count includes its share of the bonds, so a formally empty shell has one too.", "Energies are from the Fermi level, and states are counted down to −12 eV, or −17 for Sb 5s and Sb 5p. A shell may have gaps between its marks, so its centre is a mean and needn't be a level. Weight in a distant band can pull a mark far out, and the centre too.", "Densities of states are of both spins, and are converged to about 5%, except beside narrow peaks and in dips. Those at the Fermi level are averaged over about 0.1 eV, so beside a steep edge they take in its tail.", "The rest of the states lies in shells that aren't named, such as most elements' outer s, or in no orbital, as between the atoms. Most metals' empty p shells aren't projected on, so their neighbours' counts and shares take in part of that weight.", "These states are calculated without spin–orbit coupling, which would split Ir 5d and Sb 5p.", "The remaining notes are on the crystal's structure and ground state.", "r²SCAN puts the magnetic metals Cr, Fe and Co too low in energy beside many of their compounds, so one that has been made can seem unstable, most of all where that element is among its competing phases."], "structure": {"cell": {"a": 6.599, "c": 5.137}, "sites": [["Co", "2c", "1/3", "2/3", 0], ["Ir", "1b", 0, 0, 0.5], ["Sb", "6k", 0.3483, 0, 0.2496]], "relaxed_in": "r²SCAN", "starting_structure": "a calculated one from the Alexandria database"}, "values": {"filled_shells": {"Co 3d": {"electrons_per_atom": 8.1, "centre_eV": -1.55, "lower_mark_eV": -3.2, "upper_mark_eV": -0.5}, "Ir 5d": {"electrons_per_atom": 8.2, "centre_eV": -2.82, "lower_mark_eV": -5.3, "upper_mark_eV": -1.3}, "Sb 5s": {"electrons_per_atom": 1.7, "centre_eV": -9.18, "lower_mark_eV": -11.3, "upper_mark_eV": -4.5}, "Sb 5p": {"electrons_per_atom": 3.2, "centre_eV": -3.05, "lower_mark_eV": -6.8, "upper_mark_eV": -0.6}}, "states_at_the_fermi_level_per_eV_per_atom": 0.49, "mean_states_per_eV_per_atom_in_ranges_from_the_fermi_level": {"−1.5 to 0 eV": 1.09, "−0.3 to 0 eV": 0.72, "0 to 0.3 eV": 0.48, "0 to 1.5 eV": 0.29}, "shares_at_the_fermi_level_percent": {"Sb 5p": 51, "Co 3d": 36, "Ir 5d": 7, "Sb 5s": 2, "the rest": 4}, "states_at_the_fermi_level_per_eV_per_atom_of_its_element": {"Co 3d": 0.79, "Ir 5d": 0.29, "Sb 5s": 0.017, "Sb 5p": 0.37}}, "ground_state": {"method": "r²SCAN", "program": "our DFT code", "energy_above_hull_meV_per_atom": 139, "magnetic_order": "none"}, "notes_on_the_results": {"notes": ["Within 1.5 eV of the Fermi level the density of states, per eV and atom and averaged over about 0.1 eV, is highest (1.88) at −1.25 eV. It stays above half of that from −2.48 to −0.98 eV, which reaches beyond those 1.5 eV. Within 1.5 eV of the Fermi level it is lowest (0.12) at +0.80 eV."]}, "run_times": {"this_property": ["Our DFT code, r²SCAN single point with density of states (9 atoms, 252 k-points, 1,872-point k-mesh for the density of states): 28 s on 16 vCPUs (Intel Xeon)."]}}